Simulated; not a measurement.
{"formula": "Sr4CoRuO8", "space_group": "Cmmm", "property": "Bader charges", "method": {"name": "r²SCAN+U (U = 2.3 eV on Co), with Bader's analysis of the density", "program": "our DFT code", "known_error": "In our tests on over 100 crystals, our DFT code's and VASP's mean charges of an element differed by 0.01 e in the median, and by about 0.3 e at most, in perchlorates, where our DFT code's match a calculation with all the electrons."}, "notes": ["Sites are numbered by element in the order of the structure's list, and are given only where an element's atoms differ by 0.05 e or more.", "A Bader charge is not an oxidation state: in a salt it's usually smaller, and in an alloy it also counts how the atoms share the space.", "Our own script averages the atoms' charges, and gives any maximum of the density on a bond between two like atoms of a non-metal or metalloid to those atoms.", "The remaining notes are on the crystal's structure and ground state.", "r²SCAN+U can choose the wrong magnetic order, or give one to a crystal that really has none."], "caution": "The crystal's structure or ground state is in some doubt; see the notes after the results.", "values": {"mean_charges_e": {"Sr": 1.6, "Co": 1.74, "Ru": 2.07, "O": -1.28}, "charges_of_unlike_sites_e": {"O1": -1.35, "O2": -1.29, "O3": -1.23}, "mean_basin_volumes_Å3": {"Sr": 16.5, "Co": 7.3, "Ru": 9.4, "O": 13.7}}, "structure": {"cell": {"a": 5.569, "b": 12.38, "c": 5.567}, "sites": [["Sr", "4i", 0, 0.357, 0], ["Sr", "4j", 0, 0.1415, 0.5], ["Co", "2a", 0, 0, 0], ["Ru", "2c", 0.5, 0, 0.5], ["O", "4i", 0, 0.1567, 0], ["O", "4j", 0, 0.3391, 0.5], ["O", "8o", 0.2553, 0, 0.2553]], "relaxed_in": "r²SCAN+U (U = 2.3 eV on Co)", "starting_structure": "a guess, made by putting other elements into another crystal's structure, and relaxing or resizing it with learned potentials"}, "ground_state": {"method": "r²SCAN+U", "program": "our DFT code", "energy_above_hull_meV_per_atom": 0, "magnetic_order": "antiferromagnetic", "kind_of_order_is_decided_in_this_method": false}, "notes_on_the_results": {"notes": ["The remaining notes are on the crystal's structure and ground state.", "The crystal has moments on Ru, which has no U, and in our tests on such compounds the gap in r²SCAN+U was typically a third of HSE06's.", "The ground state leaves out spin–orbit coupling, which is strong on Ru, and can change or remove the moments, and with them the order and any gap."]}, "run_times": {"this_property": ["Our DFT code, r²SCAN+U single point with Bader charges (28 atoms, 100 k-points, spin-polarised): 52 s on 16 vCPUs (AMD EPYC)."]}}